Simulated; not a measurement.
{"formula": "C9H12N6O5", "space_group": "P-1", "property": "electric field gradients and quadrupole couplings", "method": {"name": "r²SCAN+rVV10", "program": "dft", "known_error": "In our tests on 74 crystals, 83 quadrupole couplings of various elements lay typically 10% from the measured ones, and within 25% four times in five, though small ones can be far off."}, "notes": ["The gradients are for atoms at rest. Vzz is the tensor's principal value of largest size. A coupling is the size of eQVzz/h, for the isotope's tabulated quadrupole moment Q (Stone, IAEA, INDC(NDS)-0833, 2021). A site's number counts its element's sites in the structure's order.", "Our tests had no ²H, and no ¹⁴N in a molecule. Where water or a CH₃, NH₃ or NH₄ group turns, a measured coupling is an average, and can be far smaller.", "The remaining notes are on the crystal's structure and ground state.", "In a crystal of molecules, the gap in r²SCAN+rVV10 was typically 35 to 45% narrower than by G₀W₀ in our tests."], "caution": "Some of these results are doubtful; see the notes after them.", "structure": {"cell": {"a": 7.41, "b": 8.112, "c": 9.557, "alpha": 80.31, "beta": 89.08, "gamma": 75.64}, "sites": [["C", "2i", 0.0052, 0.2666, 0.0059], ["C", "2i", 0.0793, 0.8594, 0.1722], ["C", "2i", 0.1565, 0.0215, 0.6649], ["C", "2i", 0.1828, 0.6976, 0.9448], ["C", "2i", 0.1887, 0.1582, 0.5436], ["C", "2i", 0.2304, 0.4416, 0.4643], ["C", "2i", 0.3212, 0.7574, 0.0143], ["C", "2i", 0.3964, 0.8926, 0.2091], ["C", "2i", 0.4148, 0.3904, 0.3918], ["H", "2i", 0.0993, 0.3657, 0.1594], ["H", "2i", 0.1246, 0.9862, 0.334], ["H", "2i", 0.1176, 0.4731, 0.3847], ["H", "2i", 0.18, 0.9002, 0.6248], ["H", "2i", 0.1998, 0.3299, 0.6782], ["H", "2i", 0.2296, 0.5564, 0.5101], ["H", "2i", 0.2548, 0.0058, 0.7526], ["H", "2i", 0.2698, 0.2869, 0.038], ["H", "2i", 0.355, 0.0312, 0.2089], ["H", "2i", 0.4102, 0.8231, 0.3181], ["H", "2i", 0.4642, 0.5673, 0.7855], ["H", "2i", 0.472, 0.1394, 0.8439], ["O", "2i", 0.1398, 0.5507, 0.773], ["O", "2i", 0.1958, 0.1345, 0.419], ["O", "2i", 0.408, 0.4698, 0.2591], ["O", "2i", 0.447, 0.7094, 0.5486], ["O", "2i", 0.4825, 0.7393, 0.9759], ["N", "2i", 0.0328, 0.9362, 0.285], ["N", "2i", 0.051, 0.19, 0.8921], ["N", "2i", 0.1369, 0.3087, 0.073], ["N", "2i", 0.2059, 0.3072, 0.5768], ["N", "2i", 0.2484, 0.6087, 0.841], ["N", "2i", 0.2599, 0.84, 0.1289]], "relaxed_in": "r²SCAN+rVV10", "starting_structure": "a measured one from the Crystallography Open Database"}, "values": {"sites": {"C1": {"Vzz_1e21_V_per_m2": 3.24, "asymmetry": 0.27}, "C2": {"Vzz_1e21_V_per_m2": 2.07, "asymmetry": 0.87}, "C3": {"Vzz_1e21_V_per_m2": 3.21, "asymmetry": 0.62}, "C4": {"Vzz_1e21_V_per_m2": 0.73, "asymmetry": 0.04}, "C5": {"Vzz_1e21_V_per_m2": 3.52, "asymmetry": 0.38}, "C6": {"Vzz_1e21_V_per_m2": 2.82, "asymmetry": 0.52}, "C7": {"Vzz_1e21_V_per_m2": 3.08, "asymmetry": 0.81}, "C8": {"Vzz_1e21_V_per_m2": 4.15, "asymmetry": 0.11}, "C9": {"Vzz_1e21_V_per_m2": 3.86, "asymmetry": 0.75}, "H1": {"Vzz_1e21_V_per_m2": 3.31, "asymmetry": 0.14, "isotope": "2H", "quadrupole_coupling_size_MHz": 0.229, "highest_NQR_line_MHz": 0.18}, "H2": {"Vzz_1e21_V_per_m2": 2.72, "asymmetry": 0.22, "isotope": "2H", "quadrupole_coupling_size_MHz": 0.188, "highest_NQR_line_MHz": 0.151}, "H3": {"Vzz_1e21_V_per_m2": 2.7, "asymmetry": 0.08, "isotope": "2H", "quadrupole_coupling_size_MHz": 0.186, "highest_NQR_line_MHz": 0.143}, "H4": {"Vzz_1e21_V_per_m2": 2.65, "asymmetry": 0.05, "isotope": "2H", "quadrupole_coupling_size_MHz": 0.183, "highest_NQR_line_MHz": 0.139}, "H5": {"Vzz_1e21_V_per_m2": 3.36, "asymmetry": 0.16, "isotope": "2H", "quadrupole_coupling_size_MHz": 0.232, "highest_NQR_line_MHz": 0.183}, "H6": {"Vzz_1e21_V_per_m2": 2.62, "asymmetry": 0.05, "isotope": "2H", "quadrupole_coupling_size_MHz": 0.181, "highest_NQR_line_MHz": 0.138}, "H7": {"Vzz_1e21_V_per_m2": 2.71, "asymmetry": 0.07, "isotope": "2H", "quadrupole_coupling_size_MHz": 0.187, "highest_NQR_line_MHz": 0.143}, "H8": {"Vzz_1e21_V_per_m2": 3.14, "asymmetry": 0.13, "isotope": "2H", "quadrupole_coupling_size_MHz": 0.217, "highest_NQR_line_MHz": 0.17}, "H9": {"Vzz_1e21_V_per_m2": 2.73, "asymmetry": 0.08, "isotope": "2H", "quadrupole_coupling_size_MHz": 0.189, "highest_NQR_line_MHz": 0.145}, "H10": {"Vzz_1e21_V_per_m2": 2.55, "asymmetry": 0.08, "isotope": "2H", "quadrupole_coupling_size_MHz": 0.176, "highest_NQR_line_MHz": 0.136}, "H11": {"Vzz_1e21_V_per_m2": 1.92, "asymmetry": 0.16, "isotope": "2H", "quadrupole_coupling_size_MHz": 0.133, "highest_NQR_line_MHz": 0.105}, "H12": {"Vzz_1e21_V_per_m2": 2.76, "asymmetry": 0.08, "isotope": "2H", "quadrupole_coupling_size_MHz": 0.191, "highest_NQR_line_MHz": 0.147}, "O1": {"Vzz_1e21_V_per_m2": -22.8, "asymmetry": 0.57, "isotope": "17O", "quadrupole_coupling_size_MHz": 14.1, "highest_NQR_line_MHz": 4.01}, "O2": {"Vzz_1e21_V_per_m2": -14.2, "asymmetry": 0.33, "isotope": "17O", "quadrupole_coupling_size_MHz": 8.78, "highest_NQR_line_MHz": 2.58}, "O3": {"Vzz_1e21_V_per_m2": 12.0, "asymmetry": 0.18, "isotope": "17O", "quadrupole_coupling_size_MHz": 7.4, "highest_NQR_line_MHz": 2.21}, "O4": {"Vzz_1e21_V_per_m2": -14.3, "asymmetry": 0.1, "isotope": "17O", "quadrupole_coupling_size_MHz": 8.87, "highest_NQR_line_MHz": 2.66}, "O5": {"Vzz_1e21_V_per_m2": -14.7, "asymmetry": 0.35, "isotope": "17O", "quadrupole_coupling_size_MHz": 9.09, "highest_NQR_line_MHz": 2.66}, "N1": {"Vzz_1e21_V_per_m2": -7.04, "asymmetry": 0.61, "Vzz_axis": "at 87° to the line to its nearest atom, an H", "isotope": "14N", "quadrupole_coupling_size_MHz": 3.48, "highest_NQR_line_MHz": 3.14}, "N2": {"Vzz_1e21_V_per_m2": -6.24, "asymmetry": 0.97, "isotope": "14N", "quadrupole_coupling_size_MHz": 3.08, "highest_NQR_line_MHz": 3.06}, "N3": {"Vzz_1e21_V_per_m2": -4.79, "asymmetry": 0.59, "Vzz_axis": "at 89° to the line to its nearest atom, an H", "isotope": "14N", "quadrupole_coupling_size_MHz": 2.37, "highest_NQR_line_MHz": 2.13}, "N4": {"Vzz_1e21_V_per_m2": -7.61, "asymmetry": 0.31, "Vzz_axis": "at 89° to the line to its nearest atom, an H", "isotope": "14N", "quadrupole_coupling_size_MHz": 3.76, "highest_NQR_line_MHz": 3.11}, "N5": {"Vzz_1e21_V_per_m2": -11.6, "asymmetry": 0.24, "Vzz_axis": "at 70° to its shortest bond (to O)", "isotope": "14N", "quadrupole_coupling_size_MHz": 5.76, "highest_NQR_line_MHz": 4.66}, "N6": {"Vzz_1e21_V_per_m2": -7.68, "asymmetry": 0.16, "Vzz_axis": "at 89° to its shortest bond (to C)", "isotope": "14N", "quadrupole_coupling_size_MHz": 3.79, "highest_NQR_line_MHz": 2.99}}}, "ground_state": {"method": "r²SCAN+rVV10", "program": "dft", "energy_above_hull_meV_per_atom": 204, "magnetic_order": "none"}, "notes_on_the_results": {"notes": ["By Löwdin's projections, N4's p orbital along the axis of Vzz holds 1.60 electrons, and the two across it 1.23 each on average; N5's p orbital along the axis of Vzz holds 1.50 electrons, and the two across it 1.01 each on average; N6's p orbital along the axis of Vzz holds 1.54 electrons, and the two across it 1.19 each on average. These counts move charge from anions to cations, so they compare only between sites with like neighbours, and to about 0.03 electron. In our tests such counts followed large changes of a gradient, but not always those of about 10%.", "Where the asymmetry is near 1, Vzz's sign and axis say little."]}, "run_times": {"this_property": ["r²SCAN+rVV10 single point with electric field gradients (64 atoms, 75 k-points): 19 s on 16 vCPUs (AMD EPYC).", "r²SCAN+rVV10 single point (64 atoms, 75 k-points): 27 s on 16 vCPUs (AMD EPYC).", "Together these used 12 vCPU-minutes."]}}